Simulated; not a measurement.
{"formula": "Sr6La4Zn3Ru2O20", "space_group": "P1", "property": "band gap", "method": {"name": "HSE06, without phonons or spin–orbit coupling", "program": "dft", "known_error": "In our one test on a magnet of a 4d or 5d metal HSE06's gap was about 2 eV wider than the measured one, and in 44 magnetic insulators of 3d metals it missed by 0.7 eV on average."}, "notes": ["Whether the gap is direct is judged in the zone of the magnetic cell, which is twice as large as the crystal's primitive cell and folds its bands.", "The remaining notes are on the crystal's structure and ground state.", "r²SCAN can choose the wrong magnetic order, or give one to a crystal that really has none."], "caution": "The crystal's structure or ground state is in some doubt; see the notes after the results.", "structure": {"cell": {"a": 5.551, "b": 6.896, "c": 14.157, "alpha": 85.42, "beta": 78.75, "gamma": 66.28}, "sites": [["Sr", "1a", 0, 0, 0], ["Sr", "1a", 0.0866, 0.4324, 0.3944], ["Sr", "1a", 0.4896, 0.4297, 0.5932], ["Sr", "1a", 0.6025, 0.0023, 0.7914], ["Sr", "1a", 0.7994, 0.0045, 0.3945], ["Sr", "1a", 0.8858, 0.4328, 0.8], ["La", "1a", 0.222, 0.0034, 0.5959], ["La", "1a", 0.2641, 0.4437, 0.0023], ["La", "1a", 0.4137, 0.9988, 0.1849], ["La", "1a", 0.6932, 0.4404, 0.1866], ["Zn", "1a", 0.0357, 0.7354, 0.1951], ["Zn", "1a", 0.6402, 0.724, 0.9943], ["Zn", "1a", 0.8508, 0.7067, 0.595], ["Ru", "1a", 0.245, 0.7158, 0.795], ["Ru", "1a", 0.4433, 0.7174, 0.3949], ["O", "1a", 0.022, 0.3619, 0.5877], ["O", "1a", 0.0572, 0.7109, 0.6954], ["O", "1a", 0.097, 0.0357, 0.7825], ["O", "1a", 0.1475, 0.7285, 0.4934], ["O", "1a", 0.2044, 0.3588, 0.19], ["O", "1a", 0.2496, 0.7179, 0.2959], ["O", "1a", 0.2894, 0.036, 0.3944], ["O", "1a", 0.3492, 0.7098, 0.0975], ["O", "1a", 0.3917, 0.4, 0.8066], ["O", "1a", 0.4326, 0.726, 0.8935], ["O", "1a", 0.4612, 0.0803, 0.0083], ["O", "1a", 0.5475, 0.6996, 0.6983], ["O", "1a", 0.5983, 0.4017, 0.3933], ["O", "1a", 0.6389, 0.0506, 0.5995], ["O", "1a", 0.6409, 0.7175, 0.4915], ["O", "1a", 0.7365, 0.7145, 0.2959], ["O", "1a", 0.8469, 0.0766, 0.1982], ["O", "1a", 0.8414, 0.7188, 0.0968], ["O", "1a", 0.8379, 0.3792, -0.0015], ["O", "1a", 0.9411, 0.7335, 0.891]], "relaxed_in": "r²SCAN", "starting_structure": "a calculated one from the Materials Project"}, "values": {"band_gap_eV": 2.06, "gap_type": "indirect, but nearly direct", "least_direct_gap_eV": 2.07}, "ground_state": {"method": "r²SCAN", "program": "dft", "energy_above_hull_meV_per_atom": 10, "band_gap_eV": 0.94, "magnetic_order": "antiferromagnetic"}, "notes_on_the_results": {"notes": ["The remaining notes are on the crystal's structure and ground state.", "The ground state leaves out spin–orbit coupling, which is strong on Ru, and can change or remove the moments, and with them the order and any gap."]}, "run_times": {"this_property": ["HSE06 single point with band energies (70 atoms, 6 k-points, bands at 3 k-points, spin-polarised): 2.6 min on 32 vCPUs (AMD EPYC)."]}}